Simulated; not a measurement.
{"formula": "AcGaNpO6", "space_group": "P312", "property": "relaxed structure and formation energy", "method": {"name": "r²SCAN", "program": "dft", "known_error": "On compounds of Pa to Cm in our tests, with or without rVV10, it missed over 50 measured formation enthalpies by 0.07 to 0.08 eV per atom and 147 volumes by 2.2% on average."}, "notes": ["A learned potential took the relaxation's first steps, and DFT finished it. No distortion of lower symmetry was looked for, except any that an order of spins or orbitals brings, so the crystal may be unstable against one.", "The values with spin–orbit coupling rest on a further run, with no atom moved and the spins started along c. All the others leave it out. With Pa to Cm we haven't tested the coupling's effect on the formation energy against measurement, and it can differ much between functionals and between programs.", "The hull is built from a list of measured and predicted phases of these elements, in the same method. Most of those were relaxed by a learned potential and then loosely by DFT, which in a few left the potential's cell as it was.", "In our tests the cohesive energies of Th to Cm missed by up to 1 eV per atom.", "Our list of phases has no other structure of this formula, so none was compared.", "A partly filled 5f shell has several states in r²SCAN, and a calculation can end in one that is up to 0.1 eV per atom above the lowest, with another gap and another ranking of the magnetic orders.", "The moments on neptunium are the spins alone, without the orbital moment, which opposes the spin and is usually as large or larger. The real moments on neptunium, and their order, may be quite different, or they may vanish.", "Actinium and neptunium have no stable isotopes, so this crystal is radioactive.", "With spin–orbit coupling a gap in r²SCAN is usually too narrow, so it needn't be nearer the real one than the gap without.", "r²SCAN can choose the wrong magnetic order, or give one to a crystal that really has none."], "caution": "Some of these results are doubtful; see the notes after them.", "structure": {"cell": {"a": 5.332, "c": 5.468}, "sites": [["Ga", "1a", 0, 0, 0], ["Ac", "1d", "1/3", "2/3", 0.5], ["Np", "1e", "2/3", "1/3", 0], ["O", "6l", 0.3244, 0.03, 0.2068]], "relaxed_in": "r²SCAN", "before_relaxation": {"source": "a calculated one from the Alexandria database", "space_group": "P312", "cell": {"a": 5.379, "c": 5.487}, "sites": [["Ga", "1a", 0, 0, 0], ["Ac", "1d", "1/3", "2/3", 0.5], ["Np", "1e", "2/3", "1/3", 0], ["O", "6l", 0.3267, 0.0295, 0.2084]]}}, "values": {"formation_energy_eV_per_atom": -2.973, "energy_above_hull_meV_per_atom": 4, "cohesive_energy_eV_per_atom": 6.06, "band_gap_eV": 2.03, "gap_is_direct": true, "least_direct_gap_eV": 2.03, "density_g_per_cm3": 7.77, "volume_Å3_per_atom": 14.96, "magnetic_order": "ferromagnetic", "kind_of_order_is_decided_in_this_method": false, "net_moment_μB_per_formula_unit": 1.0, "formation_energy_with_spin_orbit_eV_per_atom": -3.006, "band_gap_with_spin_orbit_eV": 1.8, "dimensions_of_bonding": 3, "is_polar": false, "nearest_neighbours_Å": {"Ga–O": 2.0, "Np–O": 2.07, "Ac–O": 2.53}, "neighbours": {"Ga": "6 O at 2.00 Å [GaO₆ octahedron, angles 83 to 95°]", "Ac": "6 O at 2.53 Å [AcO₆ octahedron, angles 84 to 97°]", "Np": "6 O at 2.07 Å [NpO₆ octahedron, angles 80 to 95°]", "O": "1 Ga at 2.00 Å, 1 Np at 2.07 Å and 1 Ac at 2.53 Å"}, "shortest_distances_of_other_pairs_Å": {"Ga–Np": 3.08}, "lowest_mixture_of_other_formulas": [{"formula": "AcNpO5", "space_group": "Immm", "share_of_atoms": 0.389, "formation_energy_eV_per_atom": -3.088, "structure_is_from": "Alexandria"}, {"formula": "AcNpO4", "space_group": "C2/c", "share_of_atoms": 0.333, "formation_energy_eV_per_atom": -3.589, "structure_is_from": "our own calculations"}, {"formula": "Ga2O3", "space_group": "C2/m", "share_of_atoms": 0.278, "formation_energy_eV_per_atom": -2.087, "structure_is_from": "the Materials Project"}], "energy_above_that_mixture_meV_per_atom": 4}, "notes_on_the_results": {"notes": ["Another state ties with parallel spins, which are shown by convention.", "The lowest orders that were compared lie within 1 meV per magnetic atom of each other, so in this method the crystal would order only below about 10 K, if at all, unless other pairs of spins couple more strongly.", "Through its 6 O, Ga shares edges with 3 Np, and corners with 6 Ac. Through its 6 O, Ac shares corners with 6 Ga and 6 Np. Through its 6 O, Np shares edges with 3 Ga, and corners with 6 Ac.", "The formation energy is relative to α-Ga, fcc Ac, α-Np and O₂ molecules.", "The magnetic order is undecided, since the lowest states are too close to rank with confidence.", "The gap depends on the order: in r²SCAN and on the same k-points, another state, with opposed spins and no net moment, has a gap that is 0.05 eV wider.", "The band gap is direct, at a point near k = (0.12, 0.12, 0). Both edges of the gap belong to the majority spin. The valence bands are as high at Γ, to within 0.01 eV. r²SCAN puts the filled 5f levels of neptunium too high and the empty ones too low, so the real gap may be much wider than r²SCAN's, as it was by 1.5 to 2 eV in our tests of three dioxides. Here k is in the reciprocal axes of the conventional cell."]}, "run_times": {"relaxation_and_ground_state": ["The learned potential PET-OMat, first guess at the structure, which DFT may not use (9 atoms): 8 s on 4 vCPUs (AMD EPYC).", "r²SCAN single point, 9 runs: from 9 s (9 atoms, 81 k-points, light settings) to 61 s (9 atoms, 7×7×7 k-mesh, spin-polarised) on 4 vCPUs (Intel Xeon), summing to 5.1 min.", "r²SCAN single point, 5 runs (spin-polarised): from 11 s (9 atoms, 81 k-points) to 32 s (18 atoms, 48 k-points, light settings) on 16 vCPUs (Intel Xeon), summing to 1.8 min.", "r²SCAN relaxation (9 atoms, 81 k-points, spin-polarised, 6 steps): 1.9 min on 4 vCPUs (Intel Xeon).", "r²SCAN single point with band energies (9 atoms, 392 k-points, bands at 67 k-points, spin-polarised): 29 s on 16 vCPUs (Intel Xeon).", "r²SCAN single point with band energies, 2 runs (9 atoms, spin-polarised): 18 s (4×4×4 k-mesh, bands at 12 k-points) and 86 s (392 k-points, bands at 28 k-points) on 4 vCPUs (Intel Xeon).", "r²SCAN+SOC single point with band energies (9 atoms, 4×4×4 k-mesh, bands at 12 k-points): 1.9 min on 4 vCPUs (Intel Xeon).", "r²SCAN+SOC single point with band energies (9 atoms, 4×4×4 k-mesh, with a search for the band edges over many further k-points): 1.9 min on 16 vCPUs (Intel Xeon).", "Together these used 1.8 vCPU-hours."]}}